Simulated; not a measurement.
{"formula": "Sr2SiTe2Se2", "space_group": "P2_1/m", "property": "lattice thermal conductivity", "of": {"temperature_K": 600}, "method": {"name": "the phonons' Boltzmann equation with three-phonon, four-phonon and isotope scattering, and wave-like tunnelling between branches, on forces from r²SCAN+rVV10", "program": "The DFT code, phono3py 4.13 and FourPhonon 1.3, with our own scripts for the force constants", "known_error": "In our tests near 300 K, some in PBEsol, crystals that were too anharmonic for this method or had imaginary modes came out at 0.3 to 4 times the measured value."}, "notes": ["Te and Se are ordered here on sites with like surroundings, over which a real sample may mix them at random. The conductivity is the ordered model's. Scattering by disorder is left out, so the disordered alloy's may be several times lower, above all where it mixes unlike masses.", "An element's sites are numbered in the order in which the structure lists them.", "Wavevectors q are in the reciprocal axes of the conventional cell.", "The values leave out spin–orbit coupling.", "The remaining notes are on the crystal's structure and ground state.", "The gap in r²SCAN+rVV10 is typically 20 to 30% too narrow, by our tests."], "caution": "Some of these results are doubtful; see the notes after them.", "structure": {"cell": {"a": 7.269, "b": 7.02, "c": 8.689, "beta": 107.37}, "sites": [["Sr", "2e", 0.2194, 0.25, 0.0527], ["Sr", "2e", 0.2267, 0.25, 0.5581], ["Si", "2e", 0.7797, 0.25, 0.6942], ["Te", "2e", 0.6016, 0.25, 0.9002], ["Te", "2e", 0.6013, 0.25, 0.4008], ["Se", "4f", 0.0119, 0.4998, 0.2525]], "relaxed_in": "r²SCAN+rVV10", "starting_structure": "a calculated one, made by putting other elements into a structure from the Materials Project or the Crystallography Open Database and relaxing it with the learned potential PET-OMat"}, "values": {"conductivity_W_per_m_K": null}, "ground_state": {"method": "r²SCAN+rVV10", "program": "dft", "energy_above_hull_meV_per_atom": 0, "magnetic_order": "none"}, "notes_on_the_results": {"notes": ["The conductivity isn't settled, since at 600 K the calculated widths of its phonons are on average 14.2% of their frequencies, and we trust this perturbation theory only up to 8%. Without four-phonon scattering, whose calculated rates are unsure once they are so high, the mean width would be 7.4%. The fitted force constants give no imaginary phonon.", "The solution itself came to 0.35 W/(m K), as a mean over directions. That and the figures below may be far off, and count as no values. In our tests, crystals that were too anharmonic mostly came out at 0.4 to 0.9 times their measured conductivities, but CuI at 4 times. The force constants were fitted to the forces in 100 randomly displaced supercells, with Born charges found by perturbation theory with r²SCAN.", "By direction, the solution came to 0.31 W/(m K) along a, 0.37 along b and 0.39 along c.", "The heat capacity is 1.35 MJ/(m³ K). In displacements as large as classical thermal motion's, the cubic forces are 26% of the harmonic ones. The strongest bonds set that figure, which says little of a loosely held atom. Over all the modes, most of which carry little heat, the phonons' widths are on average 14.2% of their frequencies, and would be 7.4% without four-phonon scattering. Four-phonon collisions make 36% of the scattering of those that carry the heat.", "Half of the heat is carried by phonons below 43 cm⁻¹, and nine tenths below 144, in a spectrum that reaches 418 and whose widest gap runs from 205 to 370. Half is carried by free paths of over 1.3 nm, in modes that hold 1.8% of the heat capacity. Half is carried by phonons that are faster than 1.4 km/s, and half by those that live longer than 1.1 ps. These medians follow whichever modes still carry the heat, so more scattering can raise them.", "By frequency, in steps of 50 cm⁻¹ from zero, the shares of the heat are 54, 18, 19, 3, 0, 0, 0 and 4%, with 2% above 400. By branch, counted from the lowest at each wavevector, the first 6 carry 20, 22, 6, 2, 2 and 3%, and the other 36 together 46%.", "These are the 8 modes with the largest shares of the heat on this mesh of 567 wavevectors, each with its number of equivalent wavevectors, its frequency, speed and lifetime, and their joint share: branch 1 at q = (1/9, 0, −1/7), ×2, 11 cm⁻¹, 2.1 km/s, 24 ps, 3.9%; branch 2 at q = (0, 0, 1/7), ×2, 12 cm⁻¹, 2.8 km/s, 14 ps, 3.9%; branch 2 at q = (0, 1/9, 0), ×2, 11 cm⁻¹, 2.0 km/s, 14 ps, 2.0%; branch 2 at q = (1/9, 0, 0), ×2, 13 cm⁻¹, 2.5 km/s, 9.1 ps, 1.9%; branch 1 at q = (1/9, 1/9, −1/7), ×4, 15 cm⁻¹, 1.7 km/s, 8.9 ps, 1.6%; branch 2 at q = (1/9, 1/9, 0), ×4, 17 cm⁻¹, 2.2 km/s, 5.4 ps, 1.6%; branch 1 at q = (0, 1/9, 1/7), ×4, 14 cm⁻¹, 2.0 km/s, 6.5 ps, 1.5%; branch 1 at q = (1/9, 0, 1/7), ×2, 14 cm⁻¹, 1.8 km/s, 16 ps, 1.4%. The modes nearest Γ also stand for the longer waves that the mesh misses, so their shares, and those of the lowest frequencies, depend on the mesh. The four-phonon rates are sampled at random, so the lifetime and share of a mode that is scattered mostly that way can be far off.", "It would be 58% higher without four-phonon scattering, 1% higher with one isotope of each element, and the same by relaxation times. Tunnelling between modes gives 50% of it, or 0.18 W/(m K), which is left out of the shares of the heat above. Our own correction for the longest sound waves, which phono3py's mesh samples poorly, gives 6% of the conductivity. In grains of 100 nm, whose walls scatter every phonon, it is 0.34 W/(m K), or 97% as much. That includes 0.18 W/(m K) of tunnelling, which was calculated again with the walls' scattering added to the modes' widths. Of the heat in those grains, tunnelling aside, half is carried below 49 cm⁻¹ and nine tenths below 148, and the lowest three branches carry 44%. With tunnelling, the conductivity within such a grain is 0.30 W/(m K) along a, 0.36 along b and 0.36 along c. Tunnelling isn't calculated again for the mean values without four-phonon scattering and with one isotope of each element, but is held at 0.18 W/(m K).", "By the fitted force constants, the lowest optical mode at Γ is 25 cm⁻¹, moving the atoms mostly along b, with 50% of its kinetic energy on Te (38% on Te2 and 12% on Te1), 31% on Sr (23% on Sr1) and 19% on Se; and the lowest mode of the waves that double the cell, at q = (1/2, 0, 0), is 20 cm⁻¹, moving the atoms mostly along b, with 61% of its kinetic energy on Sr (32% on Sr1 and 29% on Sr2) and 36% on Se. Under 40 cm⁻¹ the fit can be off by tens of cm⁻¹, and can hide a weak instability. A mode can be low because its atoms are heavy, so these shares needn't show which atom is held most loosely.", "At 600 K its phonons are strongly damped. Heat then also shifts their frequencies, which is left out, and can change the value by a third or more.", "A separate calculation of its harmonic spectrum, by frozen waves, found no imaginary mode at its own wavevectors."]}, "run_times": {"this_property": ["Drawing of randomly displaced supercells: 2 s on 4 vCPUs (AMD EPYC).", "r²SCAN+rVV10 single point, 104 runs: from 6 s (42 atoms, 4 k-points) to 70 s (70 atoms, 6 k-points) on 16 vCPUs, summing to 36 min.", "r²SCAN DFPT permittivity and Born charges with their ground state (14 atoms, 36 k-points, 100-point k-mesh for the density and further k-points of its own for the field's response): 3.2 min on 16 vCPUs (Intel Xeon).", "phono3py and FourPhonon, phonon Boltzmann transport with three-phonon scattering and randomly sampled four-phonon processes, after a fit of force constants to given forces (14 atoms, 567 three-phonon q-points): 4.7 min on 16 vCPUs (AMD EPYC).", "Together these used 12 vCPU-hours."]}}